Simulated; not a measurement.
{"formula": "Ba2La3Te6", "space_group": "C2/m", "property": "electric field gradients and quadrupole couplings", "method": {"name": "r²SCAN+rVV10", "program": "dft", "known_error": "In our tests on 74 crystals, 83 quadrupole couplings of various elements lay typically 10% from the measured ones, and within 25% four times in five, though small ones can be far off."}, "notes": ["The gradients are for atoms at rest. Vzz is the tensor's principal value of largest size. A coupling is the size of eQVzz/h, for the isotope's tabulated quadrupole moment Q (Stone, IAEA, INDC(NDS)-0833, 2021). A site's number counts its element's sites in the structure's order.", "Spin–orbit coupling is left out, which can move the gradients at and beside Te. In our tests it moved some heavy elements' by next to nothing, and Bi's in Bi₂Se₃ by over half."], "caution": "Some of these results are doubtful; see the notes after them.", "values": {"sites": {"Ba": {"Vzz_1e21_V_per_m2": -2.7, "asymmetry": 0.02, "isotope": "137Ba", "quadrupole_coupling_size_MHz": 15.4, "highest_NQR_line_MHz": 7.71}, "La1": {"Vzz_1e21_V_per_m2": -1.43, "asymmetry": 0.1, "Vzz_axis": "towards a neighbouring Te", "isotope": "139La", "quadrupole_coupling_size_MHz": 7.12, "highest_NQR_line_MHz": 1.53}, "La2": {"Vzz_1e21_V_per_m2": 0.81, "asymmetry": 0.71, "Vzz_axis": "at 18° to its shortest bond (to Te)", "isotope": "139La", "quadrupole_coupling_size_MHz": 4.01, "highest_NQR_line_MHz": 0.814}, "Te1": {"Vzz_1e21_V_per_m2": -0.76, "asymmetry": 0.98}, "Te2": {"Vzz_1e21_V_per_m2": -0.89, "asymmetry": 0.79}}}, "structure": {"cell": {"a": 8.042, "b": 13.922, "c": 8.424, "beta": 108.51}, "sites": [["Ba", "4g", 0, 0.1669, 0], ["La", "2c", 0, 0, 0.5], ["La", "4h", 0, 0.3339, 0.5], ["Te", "4i", 0.2591, 0, 0.27], ["Te", "8j", 0.244, 0.1655, 0.729]], "relaxed_in": "r²SCAN+rVV10", "starting_structure": "a calculated one from the Alexandria database"}, "ground_state": {"method": "r²SCAN+rVV10", "program": "dft", "energy_above_hull_meV_per_atom": 49, "magnetic_order": "none"}, "notes_on_the_results": {"notes": ["At Ba, Te1 and Te2, a coarser mesh of k-points may change the gradient by up to a quarter, or by 0.04 × 10²¹ V/m² where it is small.", "Where the asymmetry is near 1, Vzz's sign and axis say little."]}, "run_times": {"this_property": ["r²SCAN+rVV10 single point with electric field gradients, 2 runs (11 atoms): 24 s (6×6×6 k-mesh) and 39 s (8×8×8 k-mesh) on 16 vCPUs (AMD EPYC)."]}}